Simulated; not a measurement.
{"title": "A matched pair for the selective deposition of HfO₂: HfCl₄, with pyridine as the inhibitor, on TiSi₂(001) and on SiO₂", "precursor": "HfCl₄ [hafnium tetrachloride]", "inhibitor": "pyridine", "co-reactant": "H₂O [water]", "series": ["Selective deposition: HfCl₄ [hafnium tetrachloride], after pyridine, on two surfaces. The first is each member in turn, and the second is amorphous SiO₂ with 4.1 OH per nm²", "Selective deposition: HfCl₄ [hafnium tetrachloride], after each inhibitor, on two surfaces. The first is bare C54-TiSi₂(001), and the second is amorphous SiO₂ with 4.1 OH per nm²"], "method": "Plane-wave PAW DFT, on periodic slabs. Learned potentials quenched any glass and proposed the poses and paths, and r²SCAN+rVV10 refined the lowest, so it gives the structures, bond lengths and charges. The other functionals' energies are single points on those structures, with hybrids only where the slab has a gap. A lower pose or path may exist, and only a few sorts of first reaction were searched. On a layer those were up to three sorts at what is left of the surface, and one attack on the inhibitor.", "known_errors": "Such calculations failed our test of whether they predict a measured selectivity. A kinetic rule, which we fixed beforehand, turned their energies into a call of growth on one surface, on the other, or with no selectivity. It was right for 22 of 50 published cases (44%), where always saying “no selectivity” is right for 25. Of the 25 selective cases it got 6 and had 3 backwards, and it called 9 of the other 25 selective. Where all the functionals agreed it was right for 19 of 38. On 24 further cases it got 11, as does that same guess. This tests the slabs, the energies and that rule together, and says nothing of any one energy's accuracy. The simpler comparisons of rates that are given here weren't tested themselves, and neither they nor the methods' agreement should be read as a forecast of whether or where a film grows. Each surface is one small, ideal patch, which is taken to stay as it is. A rate is that of the most reactive site that was found, however scarce, so a face with few such sites can seem as reactive as one with many. Steps, grain boundaries, dirt, later reactions, the precursor's decomposition in the gas and the growth of nuclei are left out, so a ratio of first steps' rates isn't a film's selectivity. This method's transition states missed our check against measurements: r²SCAN+rVV10 put 18 of 19, mostly of small molecules on silicon and metals, lower against the gas than experiments do, and was off by 0.38 eV on average (76% of their mean size, or 3.7 decades in a rate at 250 °C), and rev-vdW-DF2 by 0.30 eV (59%). A second check judged r²SCAN+rVV10's mean errors by pass marks that we fixed beforehand. Its measurements are mostly of small molecules, and its desorptions mostly of weakly bound ones, near 200 K. The 55 free-energy barriers to desorption from metals were 22% off, mostly too high, which passes, but is no better than guessing one value for all (rev-vdW-DF2 was 30% off, mostly too low, and misses). Without Au and Ag r²SCAN+rVV10's error is 32%, which would miss. The 31 on bare oxides and graphite were 18% off, which passes (rev-vdW-DF2 was 29% off, and misses). The 20 prefactors of desorption were 1.5 decades off, mostly too high, which only just passes, but is no better than guessing one value for all. The 16 free-energy barriers to a first reaction on metals were 26% off, mostly too low, which misses (rev-vdW-DF2 was 26% off, mostly too low, and misses). The 14 free-energy barriers to a layer's decomposition on metals were 51% off, mostly too high, which misses, and is no better than guessing one value for all (rev-vdW-DF2 was 50% off, and misses). The worst was four times too high, in a perfect layer that left its fragments no free site, and 3 more layers gave no value. The 10 chances that a precursor reacts at a collision were 4.2 decades off, too high in 8, which misses, and is no better than guessing one value for all (rev-vdW-DF2 was 4.0 decades off, too high in 8, and misses). About half of those references are our estimates from the dose that saturates a face, whereas the calculation is for its best site. The 12 chances that H₂ or CH₄ reacts at a collision with a metal were 1.6 decades off, too high in 12, which passes (rev-vdW-DF2 was 1.0 decades off, too high in 10, and passes). The 43 full layers' densities were 27% off, which misses. On metals the outcome was right for 42 of 43 molecules that react on heating, and 18 of 27 that leave whole, which misses. Another 5 of its slowest cases hadn't ended. No rate was checked for a precursor of Mo, Ru or Hf, on a native oxide, or for any precursor on a layer. The TiSi₂(001) slab isn't in its lowest form. The values here count from the slab as it was prepared, unless they say otherwise. We didn't test whether a state has taken a lower form. The SiO₂ slab isn't in its lowest form. The values here count from the slab as it was prepared, unless they say otherwise.", "definitions": "Energies are electronic ones, in eV, with no zero-point term. A binding energy, a top and a reaction energy count from the surface and the molecule apart, and are negative where they lie lower. A reaction's top is its highest saddle, or what stands in for one, and its products may lie higher still. Its barrier is that top above the whole molecule's bound state, as it's given. No barrier was searched between that state and the gas or a path's start, so the desorption barrier is taken as the binding's size. A reaction's values are those of the site where its path was followed, and its product may lie lower at another. A table of the fastest reaction's rates takes each method's own fastest at each temperature. But on a layer each reaction's way in from the gas was followed too, and gives the top where it's the harder step. A layer's loss counts from the intact layer, with any co-reactant apart. It's that of one of the better-held molecules, so a weaker one may go sooner, and the last ones later. A method that has no value for it is given r²SCAN+rVV10's in the fates. Those and the uptakes are a freshly dosed layer's, before any co-reactant. A star marks what is bound to the surface, and ·H a molecule or ligand that has taken up a hydrogen.", "rates": {"about": "Rates are by transition-state theory, from each named method's energies on r²SCAN+rVV10's structures, with a value for each temperature. The spread is the range of the methods' logarithms. rev-vdW-DF2 and optB88-vdW are close kin, so their agreement shows little. Gases are ideal, with their translation, rigid rotation, symmetry number and spin. Calculated vibrations are r²SCAN+rVV10's harmonic ones, of the whole molecule and of the surface's light atoms that it engages. A small imaginary one counts as real, and any under 50 cm⁻¹ is raised to that. Vibrations from the clean face are r²SCAN+rVV10's harmonic ones for the same sort of state without the inhibitor, so they leave out any entropy that crowding takes. Estimated vibrations come from a rule of ours, which turns a gas's rigid motions into soft vibrations and is fitted to calculated ones, so their prefactors are only typical ones. On 919 calculated states, most of them outside that fit, it misses the free energy's thermal part by 12% on average (about 13-fold in a rate at 280 °C), and by far more with bulky ligands, so it's shifted to match a like calculated state where there is one. Every site is taken to cover 0.2 nm², to match the calculated one, to ignore its neighbours and to trap each molecule that strikes it while it's empty. Desorption follows from that by detailed balance. “At once” marks a constant over kT/h, about 10¹³ s⁻¹, where this theory fails and no spread is given. A reaction's rate is how fast an unreacted site is converted for good, if that were its only reaction. A product can fall back until its by-product leaves, or until a further step uses it up, which is assumed to take a second. Only the time that a site spends unreacted is counted, so a rate can exceed that step's. A layer's group that leaves as a molecule counts as lost only once it's in the gas. An H atom that splits off an arriving molecule on a metal is assumed not to return. The rate includes the wait for a molecule, so it can't exceed the collisions, and methods that all reach that limit may still differ on the barrier. Tunnelling, other conformers and a weakly bound molecule's free gliding are left out, so the spread isn't the whole error. These are single steps on an ideal face, and not rates of growth.", "celsius": [150, 250, 350], "pressures_Pa": {"precursor": 10, "inhibitor": 100, "co-reactant": 100}}, "surfaces": {"TiSi₂(001)": {"is": "bare C54-TiSi₂(001)", "note": "This four-layer slab takes a slight (2×1) distortion, which is calculated and not a measured one.", "work_function_eV": {"r²SCAN+rVV10": 3.84}}, "SiO₂": {"is": "amorphous SiO₂ with 4.1 OH per nm²", "note": "This is one patch of 1.5 nm² of one glass, whose sites differ from each other and from other patches'. It has strained small rings, and hollows about 5 Å deep.", "slab's_band_edges_from_the_vacuum_eV": {"r²SCAN+rVV10": {"highest_filled": -8.15, "lowest_empty": -1.93}, "HSE06-D3(BJ)": {"highest_filled": -9.09, "lowest_empty": -1.75}}}}, "precursor_on_the_clean_surfaces": {"TiSi₂(001)": {"cell": "1.57 nm², 96 atoms before the gas, 3×3 k-points and 510 eV", "whole_molecule": {"held_by": "2 bonds between its Hf and the face's Si and 3 bonds between its Cl and the face's Ti", "shortest_distances_Å": {"its Hf to the face's Si": 2.61, "its Cl to the face's Ti": 2.43}, "its_most_stretched_bond": "Hf–Cl, by 18%", "bader_charge_of_the_bound_molecule_e": -0.84, "binding_energy_eV": {"r²SCAN+rVV10": -3.52, "rev-vdW-DF2": -3.29, "optB88-vdW": -3.3, "spread": "0.23 eV (7%)"}, "vibrations": "calculated", "desorption": {"log10_prefactor_per_second_at_250_C": 18.0, "log10_rate_constant_per_second": {"r²SCAN+rVV10": [-22.5, -14.7, -9.5], "rev-vdW-DF2": [-19.8, -12.6, -7.7], "optB88-vdW": [-19.9, -12.6, -7.7], "spread": [2.7, 2.1, 1.8]}}}, "fastest_reaction_by_r²SCAN+rVV10_at_250_C": {"equation": "HfCl₄ → HfCl₃* + Cl*", "doubts": ["Some of these results are doubtful; see the notes after them."], "sort": "scission of its Hf–Cl bond", "lengths_at_its_top_Å": {"Hf–Cl, parting": 4.05}, "bader_charge_of_the_gas's_atoms_at_its_end_e": -1.03, "barrier_eV": {"r²SCAN+rVV10": 0.12, "rev-vdW-DF2": 0.07, "optB88-vdW": 0.08, "spread": "0.05 eV (42%)"}, "top_eV": {"r²SCAN+rVV10": -3.4, "rev-vdW-DF2": -3.22, "optB88-vdW": -3.22, "spread": "0.18 eV (5%)"}, "reaction_energy_eV": {"r²SCAN+rVV10": -3.41, "rev-vdW-DF2": -3.22, "optB88-vdW": -3.22, "spread": "0.19 eV (6%)"}, "vibrations": "calculated and estimated", "log10_prefactor_per_second_at_250_C": 13.5, "notes_on_the_results": {"doubts": ["By r²SCAN+rVV10 at 250 °C its product mostly falls back, so its rate rests on the assumed further step, and would be higher if that is quicker, as when its parts move apart on the metal or one of them desorbs.", "Its product is only a shoulder just past the saddle, and no settled form of it was found.", "Its top has no imaginary vibration among the atoms that were moved, so it's very flat, or needs more of the face to move.", "Its saddle is very loose, or another motion's."]}}, "log10_rate_of_the_fastest_reaction_per_site_per_second": {"r²SCAN+rVV10": [-0.9, -0.6, -0.5], "rev-vdW-DF2": [-0.4, -0.3, -0.1], "optB88-vdW": [-0.6, -0.4, -0.3], "spread": [0.5, 0.3, 0.4]}}, "SiO₂": {"cell": "1.45 nm², 101 atoms before the gas, 1×1 k-points and 540 eV", "whole_molecule": {"held_by": "2 bonds between its Hf and the face's O and 2 hydrogen bonds between its Cl and the face's H", "shortest_distances_Å": {"its Hf to the face's O": 2.32, "its Cl to the face's H": 2.36}, "its_most_stretched_bond": "Hf–Cl, by 6%", "bader_charge_of_the_bound_molecule_e": -0.04, "binding_energy_eV": {"r²SCAN+rVV10": -1.32, "rev-vdW-DF2": -1.03, "optB88-vdW": -1.28, "HSE06-D3(BJ)": -1.36, "ωB97M-V": -1.44, "spread": "0.41 eV (31%)"}, "vibrations": "calculated", "desorption": {"log10_prefactor_per_second_at_250_C": 17.4, "log10_rate_constant_per_second": {"r²SCAN+rVV10": [3.0, 5.7, 7.6], "rev-vdW-DF2": [6.4, 8.5, 9.9], "optB88-vdW": [3.5, 6.2, 8.0], "HSE06-D3(BJ)": [2.5, 5.4, 7.3], "ωB97M-V": [1.6, 4.6, 6.7], "spread": [4.8, 3.9, 3.2]}}}, "fastest_reaction_by_r²SCAN+rVV10_at_250_C": {"equation": "O–H* + HfCl₄ → O–HfCl₃* + HCl", "sort": "exchange of its Cl with the face's O–H", "lengths_at_its_top_Å": {"O–H, parting": 1.39, "H–Cl, forming": 1.43, "Hf–O, forming": 2.1}, "barrier_eV": {"r²SCAN+rVV10": 0.59, "rev-vdW-DF2": 0.57, "optB88-vdW": 0.59, "HSE06-D3(BJ)": 0.63, "ωB97M-V": 0.72, "spread": "0.15 eV (25%)"}, "top_eV": {"r²SCAN+rVV10": -0.73, "rev-vdW-DF2": -0.47, "optB88-vdW": -0.69, "HSE06-D3(BJ)": -0.73, "ωB97M-V": -0.72, "spread": "0.26 eV (36%)"}, "reaction_energy_with_the_by_product_in_the_gas_eV": {"r²SCAN+rVV10": -0.56, "rev-vdW-DF2": -0.43, "optB88-vdW": -0.59, "HSE06-D3(BJ)": -0.66, "ωB97M-V": -0.67, "spread": "0.24 eV (43%)"}, "desorption_barrier_of_the_by_product_eV": {"r²SCAN+rVV10": 0.5, "rev-vdW-DF2": 0.4, "optB88-vdW": 0.49, "HSE06-D3(BJ)": 0.43, "ωB97M-V": 0.49, "spread": "0.10 eV (20%)"}, "vibrations": "calculated", "log10_prefactor_per_second_at_250_C": 12.5}, "log10_rate_of_the_fastest_reaction_per_site_per_second": {"r²SCAN+rVV10": [4.2, 4.1, 4.0], "rev-vdW-DF2": [4.1, 3.7, 3.1], "optB88-vdW": [4.2, 4.1, 4.0], "HSE06-D3(BJ)": [4.2, 4.1, 4.0], "ωB97M-V": [4.1, 4.1, 4.0], "spread": [0.1, 0.4, 0.9]}}}, "inhibitor_on_the_clean_surfaces": {"TiSi₂(001)": {"cell": "1.57 nm², 96 atoms before the gas, 3×3 k-points and 510 eV", "whole_molecule": {"held_by": "1 bond between its C and the face's Si, 1 bond between its N and the face's Si, 1 bond between its N and the face's Ti and 1 bond between its C and the face's Ti", "shortest_distances_Å": {"its C to the face's Si": 1.97, "its N to the face's Si": 1.95, "its N to the face's Ti": 2.29}, "its_most_stretched_bond": "C–N, by 12%", "bader_charge_of_the_bound_molecule_e": -1.46, "binding_energy_eV": {"r²SCAN+rVV10": -1.53, "rev-vdW-DF2": -1.46, "optB88-vdW": -1.42, "spread": "0.11 eV (7%)"}, "vibrations": "calculated", "desorption": {"log10_prefactor_per_second_at_250_C": 18.0, "log10_rate_constant_per_second": {"r²SCAN+rVV10": [0.2, 3.6, 5.9], "rev-vdW-DF2": [1.0, 4.3, 6.4], "optB88-vdW": [1.5, 4.6, 6.8], "spread": [1.3, 1.0, 0.9]}}}, "fastest_reaction_by_r²SCAN+rVV10_at_250_C": {"equation": "pyridine → C₅H₄N* + H*, by C–H scission", "doubts": ["Some of these results are doubtful; see the notes after them."], "sort": "scission of one of its C–H bonds", "lengths_at_its_top_Å": {"C–H, parting": 1.37}, "bader_charge_of_the_gas's_atoms_at_its_end_e": -1.54, "barrier_eV": {"r²SCAN+rVV10": 0.56, "rev-vdW-DF2": 0.54, "optB88-vdW": 0.54, "spread": "0.02 eV (4%)"}, "top_eV": {"r²SCAN+rVV10": -0.97, "rev-vdW-DF2": -0.92, "optB88-vdW": -0.88, "spread": "0.09 eV (9%)"}, "reaction_energy_eV": {"r²SCAN+rVV10": -1.63, "rev-vdW-DF2": -1.55, "optB88-vdW": -1.56, "spread": "0.08 eV (5%)"}, "vibrations": "calculated", "log10_prefactor_per_second_at_250_C": 13.3, "notes_on_the_results": {"doubts": ["By r²SCAN+rVV10 at 250 °C its H could return within a second, so its rate holds only if that H is carried off."]}}, "log10_rate_of_the_fastest_reaction_per_site_per_second": {"r²SCAN+rVV10": [5.5, 5.4, 5.4], "rev-vdW-DF2": [5.5, 5.4, 5.4], "optB88-vdW": [5.5, 5.4, 5.4], "spread": [0.0, 0.0, 0.0]}}, "SiO₂": {"cell": "1.45 nm², 101 atoms before the gas, 1×1 k-points and 540 eV", "whole_molecule": {"held_by": "1 hydrogen bond between its N and the face's H", "shortest_distances_Å": {"its N to the face's H": 1.55}, "bader_charge_of_the_bound_molecule_e": 0.1, "binding_energy_eV": {"r²SCAN+rVV10": -1.17, "rev-vdW-DF2": -1.15, "optB88-vdW": -1.32, "HSE06-D3(BJ)": -1.28, "ωB97M-V": -1.12, "spread": "0.20 eV (17%)"}, "vibrations": "calculated", "desorption": {"log10_prefactor_per_second_at_250_C": 16.7, "log10_rate_constant_per_second": {"r²SCAN+rVV10": [3.8, 6.3, 7.9], "rev-vdW-DF2": [4.1, 6.5, 8.1], "optB88-vdW": [2.1, 4.9, 6.8], "HSE06-D3(BJ)": [2.5, 5.3, 7.1], "ωB97M-V": [4.4, 6.7, 8.3], "spread": [2.3, 1.8, 1.5]}}}, "reactions": "None was found, of the sorts that are searched."}}, "inhibitor_layers": {"TiSi₂(001)": {"form": "a layer of C₅H₄N and H from pyridine, held by C–Si and N–Ti bonds (pyridine → C₅H₄N* + H*)", "molecules_in_the_cell": 6, "molecules_per_nm2": 3.8, "height_Å": 5.2, "bonds_to_the_face": {"C–Si": {"for_each_molecule": 1.0, "mean_Å": 1.9}, "N–Ti": {"for_each_molecule": 1.0, "mean_Å": 2.18}}, "share_of_the_face_hidden_from_above": 0.89, "widest_opening_from_above_Å": 1.7, "widest_opening_with_one_missing_Å": 2.8, "energy_of_adding_the_first_eV": {"r²SCAN+rVV10": -1.58, "rev-vdW-DF2": -1.39, "optB88-vdW": -1.5, "spread": "0.19 eV (12%)"}, "loss_by_H₂O": {"equation": "C₅H₄N* + H₂O → pyridine + OH*", "doubts": ["Some of these results are doubtful; see the notes after them."], "top_eV": {"r²SCAN+rVV10": 0.39, "rev-vdW-DF2": 0.34, "optB88-vdW": 0.34, "spread": "0.05 eV (13%)"}, "reaction_energy_with_the_by_product_in_the_gas_eV": {"r²SCAN+rVV10": -0.09, "rev-vdW-DF2": -0.25, "optB88-vdW": -0.14, "spread": "0.16 eV"}, "vibrations": "calculated", "log10_rate_per_molecule_per_second": {"r²SCAN+rVV10": [-1.2, -0.5, 0.0], "rev-vdW-DF2": [-0.6, 0.0, 0.4], "optB88-vdW": [-0.9, 0.0, 0.4], "spread": [0.6, 0.5, 0.4]}, "notes_on_the_results": {"doubts": ["The layer is crowded, in that its weakest molecule gains 0.8 eV less than a lone one in r²SCAN+rVV10. Any one molecule's loss can relieve that, so a fast loss may only thin the layer."]}}}, "SiO₂": {"form": "a layer of whole pyridine molecules (pyridine → pyridine*)", "doubts": ["Some of these results are doubtful; see the notes after them."], "molecules_in_the_cell": 3, "molecules_per_nm2": 2.1, "height_Å": 2.8, "hydrogen_bonds": {"the face's O–H to its N": {"for_each_molecule": 1.0, "mean_Å": 1.63}}, "share_of_the_face_hidden_from_above": 0.55, "widest_opening_from_above_Å": 5.6, "widest_opening_with_one_missing_Å": 5.7, "face's_protons_left_in_the_cell": {"O–H": 6}, "energy_of_adding_the_first_eV": {"r²SCAN+rVV10": -1.17, "rev-vdW-DF2": -1.15, "optB88-vdW": -1.32, "HSE06-D3(BJ)": -1.28, "ωB97M-V": -1.12, "spread": "0.20 eV (17%)"}, "notes_on_the_results": {"doubts": ["By r²SCAN+rVV10 this form wouldn't be taken up in 100 s at 100 Pa and then stay for a second, between 100 and 300 °C, so the layer may not form.", "The layer that we call full hides 55% of the face, not counting the face's own groups, and has an opening 5.6 Å wide. One more molecule can be added, and only our criterion on its energy stops the layer there."]}}}, "precursor_on_a_full_layer": {"TiSi₂(001)": {"cell": "1.57 nm², with 162 atoms in the slab and its layer, 2×2 k-points and a cutoff of 510 eV", "whole_molecule": {"held_by": "bonding of its Hf to an inhibitor's C", "shortest_distances_Å": {"its Hf to an inhibitor's C": 2.71}, "height_of_its_Hf_above_the_undisturbed_layer's_highest_heavy_atom_Å": 0.9, "bader_charge_of_the_bound_molecule_e": -0.13, "binding_energy_eV": {"r²SCAN+rVV10": -0.64, "rev-vdW-DF2": -0.53, "optB88-vdW": -0.74, "spread": "0.21 eV (33%)"}, "vibrations": "estimated", "desorption": {"log10_prefactor_per_second_at_250_C": 17.6, "log10_rate_constant_per_second": {"r²SCAN+rVV10": [11.4, 12.6, "at once"], "rev-vdW-DF2": [12.7, "at once", "at once"], "optB88-vdW": [10.2, 11.6, 12.6], "spread": [2.5, null, null]}}}, "reactions": "The products of scission of its Hf–Cl bond didn't keep their bonds as DFT relaxed them. The products of an attack at the N that anchors the inhibitor, with a ligand going to the face's Si didn't keep their bonds as DFT relaxed them."}, "SiO₂": "It wasn't calculated, since this layer isn't shown to stay at any of these temperatures, by any of the methods."}, "precursor_on_a_layer_with_one_molecule_missing": {"TiSi₂(001)": {"cell": "1.57 nm², with 151 atoms in the slab and its layer, 2×2 k-points and a cutoff of 510 eV", "doubts": ["Some of these results are doubtful; see the notes after them."], "whole_molecule": {"held_by": "bonding of its Hf to the face's Si, bonding of its Cl to the face's Ti and bonding of its Hf to an inhibitor's H", "shortest_distances_Å": {"its Hf to an inhibitor's H": 1.96, "its Cl to the face's Ti": 2.43, "its Hf to the face's Si": 2.63}, "height_of_its_Hf_above_the_undisturbed_layer's_highest_heavy_atom_Å": -2.2, "bader_charge_of_the_bound_molecule_e": -0.68, "binding_energy_eV": {"r²SCAN+rVV10": -2.08, "rev-vdW-DF2": -2.0, "optB88-vdW": -2.07, "spread": "0.08 eV (4%)"}, "vibrations": "estimated", "desorption": {"log10_prefactor_per_second_at_250_C": 17.6, "log10_rate_constant_per_second": {"r²SCAN+rVV10": [-4.2, 0.0, 2.8], "rev-vdW-DF2": [-3.2, 0.8, 3.5], "optB88-vdW": [-4.1, 0.1, 2.9], "spread": [1.0, 0.8, 0.7]}}}, "fastest_reaction_by_r²SCAN+rVV10_at_250_C": {"equation": "HfCl₄ → HfCl₃* + Cl*", "doubts": ["Some of these results are doubtful; see the notes after them."], "sort": "scission of its Hf–Cl bond", "lengths_at_its_top_Å": {"Hf–Cl, parting": 3.95}, "barrier_eV": {"r²SCAN+rVV10": 1.67, "rev-vdW-DF2": 1.67, "optB88-vdW": 1.6, "spread": "0.07 eV (4%)"}, "top_eV": {"r²SCAN+rVV10": -0.41, "rev-vdW-DF2": -0.33, "optB88-vdW": -0.46, "spread": "0.13 eV (32%)"}, "reaction_energy_eV": {"r²SCAN+rVV10": -0.43, "rev-vdW-DF2": -0.35, "optB88-vdW": -0.46, "spread": "0.11 eV (26%)"}, "vibrations": "from the clean face and estimated", "log10_prefactor_per_second_at_250_C": 13.1, "notes_on_the_results": {"doubts": ["By r²SCAN+rVV10 at 250 °C its product mostly falls back, so its rate rests on the assumed further step, and would be higher if that is quicker, as when its parts move apart on the metal or one of them desorbs.", "Its own way in had a hump, which isn't counted, since in the learned potential another pose gets to the face more easily. No path between the two was searched."]}}, "log10_rate_of_the_fastest_reaction_per_site_per_second": {"r²SCAN+rVV10": [-18.1, -14.6, -12.3], "rev-vdW-DF2": [-18.0, -14.6, -12.3], "optB88-vdW": [-17.5, -14.2, -11.9], "spread": [0.6, 0.4, 0.4]}, "notes_on_the_results": {"doubts": ["Other bonds changed too, or an inhibitor was pushed up, and the energies include that."]}}, "SiO₂": "It wasn't calculated, since this layer isn't shown to stay at any of these temperatures, by any of the methods."}, "comparison": {"about": "These are calculated steps on ideal slabs, and no forecast of whether or where a film grows, even where the methods agree. A rule that we built on such steps called 22 of 50 published cases of selective deposition rightly (44%), where always saying “no selectivity” gets 25. What follows comes from the same states as the rates above. The precursor's uptake is how often an empty site gains it for at least a second. Where the bound molecule stays that long, every collision is assumed to count, less any that a calculated saddle before that state turns back. Otherwise it's the collisions times the chance of its likeliest reaction that leaves its central atom there. It has a range where a product can fall back or carry that atom off, or where the whole molecule, if it ignored its neighbours, would fill most sites but leaves within a second, as the further step that uses that state up takes a second or no time. Where r²SCAN+rVV10 has a by-product leave within that second, its calculated exit is the further step, and gives no range. By our own criterion the inhibitor stays where a lone molecule takes the layer's form within 100 s at 100 Pa, and then can't return to the gas within a second. A form that loses an H to a metal, or an acidic one to a bare metallic nitride's N or a metal's adsorbed O (whose hop to the metal is assumed), stays instead unless it's over 0.2 eV uphill in free energy, with that H adsorbed or gone as H₂ at 0.1 Pa, and always where we lack the H's energy. The layer is then taken to be complete, unless heat removes one of its molecules, or takes one over the top of a scission on a metal (other than a β hydrogen's), within a second, which may only thin it, and the precursor then has no rate. Nor has it where a form that wouldn't last crosses such a top, or loses one of two fragments other than H, sooner than it returns to the gas. Otherwise, where no form stays the surface is taken to be clean, though a few molecules may still break there, and where only another form does, whose layer wasn't calculated, the precursor has no rate. A layer is full by our own cut-off on what a further molecule gains, and a missing molecule's site is as it was before the inhibitor came. Further bonds, cross-links and reactions of a molecule's leftover ligands are left out, and only a few sorts of loss were searched. A form that has given off a by-product is assumed not to return, though on a hydroxylated oxide it might, by taking a neighbouring OH's proton.", "the_inhibitor's_fate": {"TiSi₂(001)": {"note": "These leave out its decomposition, which has no calculated rate.", "r²SCAN+rVV10": ["stays but may not fill its layer", "stays but may not fill its layer", "stays but may not fill its layer"], "rev-vdW-DF2": ["stays but may not fill its layer", "stays but may not fill its layer", "stays but may not fill its layer"], "optB88-vdW": ["stays but may not fill its layer", "stays but may not fill its layer", "stays but may not fill its layer"]}, "SiO₂": {"r²SCAN+rVV10": ["doesn't stay", "doesn't stay", "doesn't stay"], "rev-vdW-DF2": ["doesn't stay", "doesn't stay", "doesn't stay"], "optB88-vdW": ["doesn't stay", "doesn't stay", "doesn't stay"], "HSE06-D3(BJ)": ["doesn't stay", "doesn't stay", "doesn't stay"], "ωB97M-V": ["doesn't stay", "doesn't stay", "doesn't stay"]}}, "log10_of_the_precursor's_uptake_on_TiSi₂(001)_over_that_on_SiO₂": {"without the inhibitor": {"r²SCAN+rVV10": [0.0, 0.0, 0.0], "rev-vdW-DF2": [0.1, 0.4, 1.0], "optB88-vdW": [0.0, 0.0, 0.1], "spread": [0.1, 0.4, 1.0]}}, "at_250_C": {"the inhibitor": "By r²SCAN+rVV10, on TiSi₂(001) the inhibitor stays but may not fill its layer, and on SiO₂ it doesn't stay. On TiSi₂(001) the layer's form lasts only if the H that it loses is carried off. On TiSi₂(001) H₂O removes a better-held molecule of the layer in about 10^0 s (C₅H₄N* + H₂O → pyridine + OH*, -0.1 eV), which may only thin it, as it's crowded. What that leaves can differ from the calculated gap. On TiSi₂(001) the full layer's free energy is about 0.5 eV a cell above that of 5 of its 6 molecules, so it may not fill. On TiSi₂(001) no rate is given for the layer's loss by heat.", "without the inhibitor": "By r²SCAN+rVV10, on TiSi₂(001) the precursor binds by 3.5 eV and stays, and is assumed to be taken up at every collision, which is an upper limit, as any barrier on its way in is left out. On SiO₂ the precursor is taken up by reacting (O–H* + HfCl₄ → O–HfCl₃* + HCl), at about 10^4 s⁻¹. Its calculated uptake is within tenfold on the two by all 3 methods. It's over 1 s⁻¹ on both by all 3 methods."}}, "run_times": {"about": "Measured hours of all the calculations that this pair draws on, most of which other records share. A card is a GPU.", "programs": ["dft", "dft", "PET-MAD-S 1.6.0", "simple-dftd3 1.7"], "r²SCAN+rVV10": {"core_hours": 706.87}, "rev-vdW-DF2": {"core_hours": 74.88}, "optB88-vdW": {"core_hours": 67.22}, "HSE06-D3(BJ)": {"core_hours": 0.19, "card_hours": 0.05}, "ωB97M-V": {"core_hours": 0.42, "card_hours": 0.11}, "searches, and other runs": {"core_hours": 283.56, "card_hours": 0.15}}}